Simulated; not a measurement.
{"series": "The residual resistivity of Mo3Al (A15) with defects, about 12 for each 100 of all the crystal's sites", "what_changes": "the defect", "about": "These values are gathered from the members' own records, and the series may have further members that aren't given here. A pair of members is compared in the methods that have both. The methods disagree on it if two put it in opposite orders, each by more than any stated margin, and it's otherwise too close to tell if one is within that margin. Signs are counted likewise. A percentage is null where the mean size is within the margin. Agreement between methods doesn't show that they're right.", "quantities": [{"quantity": "the residual resistivity, in µΩ·cm", "methods_and_checks": [{"for": ["Al on sites of Mo", "Mo on sites of Al", "vacancies on sites of Al", "vacancies on sites of Mo"], "about": "The Kubo–Greenwood formula on plane-wave DFT in VASP, with our own extrapolation from an added scattering rate η to none, in three random supercells of about 200 sites, with their atoms at rest after relaxations by a learned potential and then PBEsol. The cells' scatter leaves a value unsure by several per cent or more, in all the methods alike, so close members' order is unsure. We didn't calculate whether a crystal would hold so much disorder. We compared about 680 of our results with about 3 defects for each 100 sites, in PBEsol, with the dilute limit by another method and program, which they needn't match exactly. In hosts with ample carriers, about 530 defects with no spin gave a median of 0.99 times that limit, with four fifths between 0.78 and 1.22 times, and all between 0.3 and 2.5. Another 70 weak scatterers, whose limit is under 5 µΩ·cm, gave 0.8 to 2.3 times, and 34 that were run with spin 0.2 to 1.9. In semimetals and other hosts with few carriers, 46 gave 0.1 to 3.3 times. That leaves out the cases that we call unresolved and ten whose guests lay in another place, and no larger amount was compared. The functionals share these errors, so their spread is no bound on them. This method narrowly passed its lab check on crystals. r²SCAN (or PBEsol, for three with moments) was off by a factor of 1.32 on average, where our limit for passing is 1.35, against the measured residual resistivities of 21 crystals with 2 to 26% of vacancies or solutes. It gave 0.6 to 1.3 times the measured value, but 3.5 times for one nitride whose perfect crystal is unstable. It put in the right order all ten pairs that differ only in amount, and whose measured values differ by over 20%. None had interstitials or exchanged atoms, and none was of NiAl, TiN, Ru, Mo, Rh or Ir."}, {"for": ["O between the sites"], "about": "The Kubo–Greenwood formula on plane-wave DFT in VASP, with our own extrapolation from an added scattering rate η to none, in three random supercells of about 200 sites, with their atoms at rest after relaxations by a learned potential and then PBEsol. That potential alone chose the place between the sites. The cells' scatter leaves a value unsure by several per cent or more, in all the methods alike, so close members' order is unsure. We didn't calculate whether a crystal would hold so much disorder. We compared about 680 of our results with about 3 defects for each 100 sites, in PBEsol, with the dilute limit by another method and program, which they needn't match exactly. In hosts with ample carriers, about 530 defects with no spin gave a median of 0.99 times that limit, with four fifths between 0.78 and 1.22 times, and all between 0.3 and 2.5. Another 70 weak scatterers, whose limit is under 5 µΩ·cm, gave 0.8 to 2.3 times, and 34 that were run with spin 0.2 to 1.9. In semimetals and other hosts with few carriers, 46 gave 0.1 to 3.3 times. That leaves out the cases that we call unresolved and ten whose guests lay in another place, and no larger amount was compared. The functionals share these errors, so their spread is no bound on them. This method narrowly passed its lab check on crystals. r²SCAN (or PBEsol, for three with moments) was off by a factor of 1.32 on average, where our limit for passing is 1.35, against the measured residual resistivities of 21 crystals with 2 to 26% of vacancies or solutes. It gave 0.6 to 1.3 times the measured value, but 3.5 times for one nitride whose perfect crystal is unstable. It put in the right order all ten pairs that differ only in amount, and whose measured values differ by over 20%. None had interstitials or exchanged atoms, and none was of NiAl, TiN, Ru, Mo, Rh or Ir."}], "members": [{"member": "Al on sites of Mo", "r²SCAN": 150.0, "PBEsol": 148.0, "LDA": 147.0}, {"member": "Mo on sites of Al", "r²SCAN": 81.0, "PBEsol": 79.4, "LDA": 78.8}, {"member": "O between the sites", "r²SCAN": 137.0, "PBEsol": 135.0, "LDA": 135.0}, {"member": "vacancies on sites of Al", "r²SCAN": 92.8, "PBEsol": 89.3, "LDA": 88.1}, {"member": "vacancies on sites of Mo", "r²SCAN": 161.0, "PBEsol": 155.0, "LDA": 153.0}], "agreement": {"margin": 2.0, "all methods": {"on_each_member's_sign": {"agree": 5, "disagree": 0}, "on_each_pair's_order": {"agree": 10, "disagree": 0}}, "PBEsol against r²SCAN": {"on_each_member's_sign": {"agree": 5, "disagree": 0}, "on_each_pair's_order": {"agree": 10, "disagree": 0}, "mean_difference": -3.02, "mean_absolute_difference_as_percent_of_the_mean_size": 2.4, "mean_absolute_difference_in_changes_between_members_as_percent_of_their_mean_size": 4.7}, "LDA against r²SCAN": {"on_each_member's_sign": {"agree": 5, "disagree": 0}, "on_each_pair's_order": {"agree": 10, "disagree": 0}, "mean_difference": -3.98, "mean_absolute_difference_as_percent_of_the_mean_size": 3.2, "mean_absolute_difference_in_changes_between_members_as_percent_of_their_mean_size": 6.7}}}]}